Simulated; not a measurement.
{"formula": "Cs2Pu3O8(TeO3)2", "space_group": "P-1", "property": "Bader charges", "method": {"name": "r²SCAN+U (U = 1 eV on Pu), with Bader's analysis of the density", "program": "our DFT code", "known_error": "In our tests on over 100 crystals, our DFT code's and VASP's mean charges of an element differed by 0.01 e in the median, and by about 0.3 e at most, in perchlorates, where our DFT code's match a calculation with all the electrons."}, "notes": ["Sites are numbered by element in the order of the structure's list, and are given only where an element's atoms differ by 0.05 e or more.", "A Bader charge is not an oxidation state: in a salt it's usually smaller, and in an alloy it also counts how the atoms share the space.", "Our own script averages the atoms' charges, and gives any maximum of the density on a bond between two like atoms of a non-metal or metalloid to those atoms.", "The values leave out spin–orbit coupling.", "The remaining notes are on the crystal's structure and ground state.", "With spin–orbit coupling a gap in r²SCAN+U is usually too narrow, so it needn't be nearer the real one than the gap without.", "r²SCAN+U can choose the wrong magnetic order, or give one to a crystal that really has none."], "caution": "The crystal's structure or ground state is in some doubt; see the notes after the results.", "structure": {"cell": {"a": 6.955, "b": 7.568, "c": 8.557, "alpha": 109.22, "beta": 99.66, "gamma": 99.85}, "sites": [["Cs", "2i", 0.2932, 0.639, 0.1904], ["Pu", "1a", 0, 0, 0], ["Pu", "2i", 0.399, 0.8215, 0.776], ["Te", "2i", 0.1425, 0.3163, 0.462], ["O", "2i", 0.0298, 0.7554, 0.755], ["O", "2i", 0.0434, 0.1765, 0.9059], ["O", "2i", 0.2071, 0.5815, 0.5067], ["O", "2i", 0.3169, 0.9855, 0.0295], ["O", "2i", 0.3588, 0.2495, 0.3763], ["O", "2i", 0.3663, 0.0026, 0.6932], ["O", "2i", 0.4194, 0.6307, 0.8507]], "relaxed_in": "r²SCAN+U (U = 1 eV on Pu)", "starting_structure": "a guess, made by putting other elements into another crystal's structure, and relaxing or resizing it with learned potentials"}, "values": {"mean_charges_e": {"Cs": 0.92, "Pu": 2.76, "Te": 2.34, "O": -1.06}, "charges_of_unlike_sites_e": {"O1": -1.23, "O2": -0.86, "O3": -1.23, "O4": -1.14, "O5": -1.24, "O6": -0.83, "O7": -0.87}, "mean_basin_volumes_Å3": {"Cs": 37.0, "Pu": 14.1, "Te": 23.7, "O": 16.4}}, "ground_state": {"method": "r²SCAN+U", "program": "our DFT code", "energy_above_hull_meV_per_atom": 65, "magnetic_order": "ferromagnetic", "kind_of_order_is_decided_in_this_method": false}, "notes_on_the_results": {"notes": ["The basins leave out 3% of the cell, where the density is under 0.001 electrons per bohr³.", "The remaining notes are on the crystal's structure and ground state.", "The ground state's moments on plutonium are the spins alone, without the orbital moments that spin–orbit coupling brings. The real moments on plutonium, and their order, may be quite different, or they may vanish.", "The magnetic order is undecided, since the lowest states are too close to rank with confidence."]}, "run_times": {"this_property": ["Our DFT code, r²SCAN+U single point with Bader charges (21 atoms, 120 k-points, spin-polarised): 1.9 min on 16 vCPUs (AMD EPYC)."]}}